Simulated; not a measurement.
{"material": "amorphous SiO₂/largely crystalline HfO₂ with an oxide layer of 50% Al and 50% Po", "family": "dipole layers between amorphous silica and largely crystalline hafnia", "design": {"dopant": "Al", "codopant": "Po", "share": 50}, "added_cations_1e14_per_cm2": {"Al": 3.63, "Po": 3.63}, "method": "Learned potentials made this structure. NEP89 quenched the two films, and PET-MAD relaxed them, and then, with every mass set to 25 u, melted the middle of the stack at 5000 K, held it at 3200 K for 4.5 ps, cooled it to 1400 K in 9 ps and then to 100 K, and relaxed it. r²SCAN at 500 eV (PAW, Γ point, dipole correction) then relaxed it for up to 12 steps, towards 0.12 eV/Å. Atoms tagged 0 stayed where the potentials put them, and those tagged 2 moved as one body. The undoped stacks' and crystalline oxides' values were calculated beforehand in the DFT code, with the same PAW files. A threshold shift is the vacuum step of a blank, which is the same stack with a layer of HfO₂, less this stack's.", "check_against_measurements": "This method missed its check: for six elements, differences between mean shifts were 0.32 V off, where 0.25 was allowed and predicting no change gives 0.44. That supports a large change's direction, and not its size. The other quantities are unchecked. Measured with Al alone, in other stacks: +40 mV for each 10¹⁴/cm² (Suarez-Segovia et al., IEEE Electron Device Letters), and +0.12 V for 0.56 nm of its oxide (Zheng et al., IEEE Transactions on Electron Devices, 2022). No measured shift was compared for Po.", "limits": "There is no silicon channel, gate metal or fixed charge, and the layer was put at the interface by hand. The potentials have no explicit long-range electrostatics. PET-MAD's energies favour large dipoles more than r²SCAN's do, so it probably exaggerates differences between layers. The slab's free faces can set its gap. The melt's height is fixed by an assumed volume for each oxide, which the added thickness mostly repeats.", "note": "This is one small glass. Its step scatters from glass to glass by 0.6 to 1.2 V, depending on the layer, so only the mean of many is a prediction. A state's shares are as the DFT code divides it among the atoms, and another division would give other shares.", "zero_of_the_shifts": "The blank only adds HfO₂ to HfO₂, which should shift nothing, yet its vacuum step lies 0.26 ± 0.05 V from that of the stack with no layer, for an unknown cause. So the zero of these shifts is unsure by about that much, and those from the blank were mostly more negative than the measured ones.", "threshold_shift_of_all_cells_V": {"mean": -0.625, "standard_error": 0.078, "cells": 123, "mean_from_the_stack_with_no_layer": -0.358}, "r2SCAN": {"vacuum_step_hafnia_less_silica_eV": -1.784, "slab_gap_eV": 4.244, "highest_filled_state_shares": {"O": 0.93, "Si": 0.01, "Hf": 0.02, "Po": 0.04, "Al": 0.01}, "lowest_empty_state_shares": {"O": 0.46, "Si": 0.03, "Hf": 0.02, "Po": 0.49, "Al": 0.01}, "threshold_shift_V": 0.494, "largest_force_left_eV_per_angstrom": 0.099, "dopants": {"Al": {"effective_coordination_number": 4.11, "oxygen_bond_angstrom": 1.799, "share_of_its_oxygens_on_Si": 0.06, "share_of_its_oxygens_on_Hf": 0.81}, "Po": {"effective_coordination_number": 3.91, "oxygen_bond_angstrom": 2.106, "share_of_its_oxygens_on_Si": 0.53, "share_of_its_oxygens_on_Hf": 0.33}}, "Si_O_Si_bridges": 43, "oxygens_on_one_Si": 10, "O_O_bonds": 0}, "structure_from_the_learned_potentials": {"cell_angstrom": [10.5, 10.5, 29.0], "elements": "O Si O Si O O O Si Si Si Si O O O O O O O Si O O O O O O O O Si Si O O O Si Si Si Si O O O O O Si O Si Si O O Si O O O Si Si Si O O Si O O O O O O O O O O Si Si O O Si O O O Hf Hf O O O O Hf Hf O O Hf O O O Hf Hf O Hf O O O O O O Hf Hf Hf O Hf Hf O O O O O O O O O Hf Hf Hf O O O O Hf Hf O O O Hf O O Hf O Hf Hf O Hf O O O O Hf O O O O O Po O O Po Al O O Al O O O Po O O Al O Po O Al O O", "tags": "0001110010001000011100110010001011000011000011100001111111001111101111101221112211222212211111211122221112111111111222212222221111212121221222221111111111111111111111", "positions_angstrom": [[5.39, 8.342, 5.865], [2.246, 3.444, 5.949], [2.34, 6.485, 7.933], [2.158, 8.744, 11.514], [9.119, 4.954, 10.748], [5.709, 9.688, 13.148], [1.194, 2.421, 5.231], [0.856, 8.887, 6.447], [7.938, 4.115, 9.999], [4.861, 2.137, 6.563], [2.404, 6.354, 6.304], [0.125, 1.775, 7.556], [8.738, 7.155, 12.269], [1.341, 10.381, 6.01], [5.27, 7.155, 8.181], [6.27, 3.005, 6.575], [5.158, 4.375, 8.424], [3.255, 4.233, 9.928], [1.062, 1.151, 10.995], [5.608, 7.201, 12.777], [3.773, 2.955, 5.656], [7.704, 4.504, 8.459], [3.702, 1.082, 12.879], [3.522, 5.907, 12.212], [3.962, 6.274, 5.935], [1.108, 8.76, 8.045], [2.51, 7.952, 10.142], [6.443, 4.4, 7.428], [5.823, 9.786, 6.479], [7.312, 9.922, 5.89], [7.674, 0.06, 10.483], [1.628, 7.661, 5.709], [4.643, 6.035, 13.405], [4.502, 2.272, 12.131], [0.986, 2.712, 8.536], [5.941, 8.342, 9.036], [6.418, 5.698, 6.436], [5.719, 9.681, 8.107], [1.815, 10.254, 11.119], [9.649, 8.928, 10.475], [4.353, 1.982, 8.115], [0.433, 1.247, 6.053], [5.031, 0.62, 6.005], [8.786, 10.09, 6.442], [9.779, 8.37, 12.018], [5.338, 8.58, 10.526], [9.469, 0.792, 16.922], [1.553, 7.498, 8.946], [9.752, 8.802, 6.179], [9.444, 0.815, 5.591], [1.853, 4.984, 5.614], [2.845, 4.66, 11.435], [0.136, 5.131, 10.23], [5.099, 8.607, 12.129], [10.032, 0.998, 10.553], [1.033, 1.974, 12.371], [8.503, 1.396, 10.912], [4.822, 2.304, 10.541], [0.121, 3.906, 9.184], [8.699, 10.322, 8.058], [7.548, 8.203, 9.17], [6.75, 4.353, 11.113], [5.871, 2.364, 12.969], [0.343, 6.576, 9.537], [1.75, 1.921, 9.73], [2.088, 3.343, 7.548], [1.244, 4.914, 11.399], [8.464, 9.518, 9.5], [4.352, 3.198, 9.243], [8.117, 2.529, 9.84], [3.385, 3.459, 12.389], [5.295, 6.881, 6.579], [6.235, 0.579, 20.157], [7.761, 0.589, 23.765], [7.432, 9.339, 21.951], [5.104, 5.762, 19.476], [4.311, 10.316, 14.542], [0.662, 7.597, 20.135], [10.201, 0.594, 23.714], [4.904, 9.345, 21.755], [5.921, 4.208, 16.469], [10.425, 5.93, 16.295], [1.07, 4.089, 22.24], [2.51, 4.088, 23.767], [4.951, 7.593, 23.713], [8.906, 5.839, 23.34], [8.969, 4.265, 19.447], [7.76, 4.089, 23.769], [2.183, 2.339, 21.952], [10.044, 2.451, 19.682], [2.83, 7.774, 17.02], [3.325, 3.062, 16.612], [7.381, 3.776, 18.139], [8.705, 3.59, 16.723], [2.51, 0.588, 23.766], [9.364, 9.254, 13.386], [8.694, 9.383, 19.006], [6.332, 9.479, 18.146], [7.433, 2.34, 21.953], [3.655, 5.838, 23.341], [3.656, 9.337, 23.34], [6.32, 4.09, 22.241], [4.201, 6.216, 17.594], [10.362, 5.771, 19.584], [0.124, 9.373, 19.389], [2.182, 9.339, 21.952], [0.655, 2.491, 18.004], [5.833, 7.585, 20.088], [5.87, 2.244, 18.012], [0.938, 4.057, 20.105], [8.277, 1.819, 18.99], [6.115, 4.033, 20.089], [2.256, 0.253, 14.799], [6.567, 7.089, 16.141], [4.739, 2.284, 19.682], [1.069, 0.589, 22.241], [8.906, 2.339, 23.342], [10.201, 4.094, 23.71], [10.155, 2.346, 21.756], [8.696, 8.648, 16.149], [7.761, 7.589, 23.766], [1.07, 7.589, 22.238], [8.906, 9.339, 23.341], [2.51, 7.587, 23.764], [10.154, 9.348, 21.754], [10.154, 5.848, 21.755], [4.782, 9.437, 19.576], [3.902, 8.952, 15.953], [0.588, 0.657, 20.113], [2.097, 3.89, 17.89], [2.183, 5.838, 21.952], [7.547, 7.77, 17.72], [6.32, 7.589, 22.24], [3.479, 8.727, 12.448], [6.319, 0.588, 22.24], [3.703, 0.658, 19.495], [7.433, 5.838, 21.954], [10.201, 7.594, 23.711], [9.34, 6.658, 17.989], [3.655, 2.338, 23.342], [4.905, 2.345, 21.758], [4.95, 4.093, 23.713], [4.951, 0.59, 23.712], [4.904, 5.848, 21.756], [1.279, 5.743, 18.099], [7.321, 3.744, 13.01], [4.105, 6.28, 14.909], [0.116, 1.744, 14.974], [1.963, 2.163, 14.178], [10.107, 2.565, 16.478], [6.817, 5.833, 18.411], [8.384, 1.987, 12.387], [5.022, 2.665, 16.47], [9.077, 6.189, 14.84], [0.749, 4.113, 16.104], [5.67, 4.836, 13.688], [10.45, 9.965, 15.799], [1.266, 7.234, 15.837], [3.665, 3.986, 19.26], [7.466, 0.231, 18.872], [3.302, 8.383, 18.88], [7.971, 7.757, 14.191], [5.126, 1.262, 15.474], [5.291, 5.844, 16.182], [0.874, 8.065, 12.215], [0.988, 9.262, 17.563]]}, "structure_after_r2SCAN": {"cell_angstrom": [10.5, 10.5, 29.0], "elements": "O Si O Si O O O Si Si Si Si O O O O O O O Si O O O O O O O O Si Si O O O Si Si Si Si O O O O O Si O Si Si O O Si O O O Si Si Si O O Si O O O O O O O O O O Si Si O O Si O O O Hf Hf O O O O Hf Hf O O Hf O O O Hf Hf O Hf O O O O O O Hf Hf Hf O Hf Hf O O O O O O O O O Hf Hf Hf O O O O Hf Hf O O O Hf O O Hf O Hf Hf O Hf O O O O Hf O O O O O Po O O Po Al O O Al O O O Po O O Al O Po O Al O O", "tags": "0001110010001000011100110010001011000011000011100001111111001111101111101221112211222212211111211122221112111111111222212222221111212121221222221111111111111111111111", "positions_angstrom": [[5.39, 8.342, 5.865], [2.246, 3.444, 5.949], [2.34, 6.485, 7.933], [2.06, 8.743, 11.528], [9.126, 4.921, 10.769], [5.617, 9.75, 13.118], [1.194, 2.421, 5.231], [0.856, 8.887, 6.447], [7.928, 4.112, 9.998], [4.861, 2.137, 6.563], [2.404, 6.354, 6.304], [0.125, 1.775, 7.556], [8.593, 7.234, 12.121], [1.341, 10.381, 6.01], [5.27, 7.155, 8.181], [6.27, 3.005, 6.575], [5.158, 4.375, 8.424], [3.186, 4.154, 9.854], [1.006, 1.173, 10.961], [5.58, 7.298, 12.66], [3.773, 2.955, 5.656], [7.704, 4.504, 8.459], [3.629, 1.116, 12.767], [3.639, 5.947, 11.906], [3.962, 6.274, 5.935], [1.108, 8.76, 8.045], [2.469, 7.989, 10.157], [6.443, 4.4, 7.428], [5.823, 9.786, 6.479], [7.312, 9.922, 5.89], [7.647, 0.031, 10.477], [1.628, 7.661, 5.709], [4.641, 6.061, 13.19], [4.478, 2.317, 12.135], [0.986, 2.712, 8.536], [5.941, 8.342, 9.036], [6.418, 5.698, 6.436], [5.719, 9.681, 8.107], [1.688, 10.26, 11.22], [9.678, 8.953, 10.406], [4.353, 1.982, 8.115], [0.433, 1.247, 6.053], [5.031, 0.62, 6.005], [8.786, 10.09, 6.442], [9.708, 8.389, 11.948], [5.264, 8.668, 10.478], [9.145, 0.89, 16.608], [1.553, 7.498, 8.946], [9.752, 8.802, 6.179], [9.444, 0.815, 5.591], [1.853, 4.984, 5.614], [2.846, 4.664, 11.341], [0.129, 5.134, 10.222], [5.014, 8.701, 12.064], [9.979, 1.021, 10.52], [1.003, 2.128, 12.243], [8.45, 1.386, 10.891], [4.854, 2.356, 10.556], [0.121, 3.906, 9.184], [8.699, 10.322, 8.058], [7.54, 8.193, 9.189], [6.756, 4.37, 11.115], [5.796, 2.47, 13.05], [0.332, 6.575, 9.522], [1.742, 1.858, 9.685], [2.088, 3.343, 7.548], [1.253, 4.947, 11.383], [8.454, 9.519, 9.478], [4.362, 3.187, 9.228], [8.055, 2.522, 9.827], [3.4, 3.55, 12.39], [5.295, 6.881, 6.579], [5.954, 0.709, 19.861], [7.467, 0.726, 23.462], [7.139, 9.476, 21.649], [4.812, 5.898, 19.192], [4.062, 10.312, 14.42], [0.363, 7.728, 19.846], [9.908, 0.731, 23.411], [4.61, 9.482, 21.452], [5.623, 4.302, 16.252], [10.12, 6.041, 16.028], [0.777, 4.226, 21.937], [2.216, 4.225, 23.464], [4.658, 7.73, 23.411], [8.613, 5.976, 23.037], [8.697, 4.402, 19.148], [7.467, 4.226, 23.466], [1.89, 2.476, 21.65], [9.76, 2.585, 19.393], [2.431, 7.84, 16.89], [3.044, 3.14, 16.381], [7.104, 3.899, 17.858], [8.436, 3.701, 16.428], [2.217, 0.725, 23.464], [9.262, 9.317, 13.263], [8.363, 9.525, 18.728], [6.026, 9.629, 17.822], [7.139, 2.477, 21.65], [3.362, 5.975, 23.038], [3.362, 9.474, 23.037], [6.027, 4.227, 21.939], [3.885, 6.294, 17.326], [10.082, 5.912, 19.296], [-0.224, 9.507, 19.162], [1.889, 9.476, 21.649], [0.373, 2.596, 17.716], [5.615, 7.725, 19.768], [5.624, 2.331, 17.758], [0.663, 4.19, 19.782], [8.002, 1.953, 18.7], [5.832, 4.165, 19.783], [2.043, 0.33, 14.629], [6.265, 7.251, 15.871], [4.448, 2.404, 19.398], [0.776, 0.726, 21.938], [8.613, 2.476, 23.039], [9.908, 4.231, 23.408], [9.862, 2.483, 21.453], [8.454, 8.739, 15.916], [7.468, 7.726, 23.463], [0.777, 7.726, 21.936], [8.612, 9.476, 23.038], [2.217, 7.724, 23.462], [9.861, 9.485, 21.452], [9.861, 5.985, 21.452], [4.499, 9.56, 19.283], [3.563, 8.938, 15.81], [0.29, 0.796, 19.817], [1.802, 4.026, 17.628], [1.889, 5.974, 21.649], [7.24, 7.898, 17.477], [6.027, 7.726, 21.938], [3.4, 8.759, 12.453], [6.026, 0.725, 21.937], [3.427, 0.774, 19.179], [7.14, 5.975, 21.651], [9.908, 7.731, 23.408], [9.046, 6.78, 17.726], [3.362, 2.475, 23.039], [4.612, 2.482, 21.455], [4.657, 4.23, 23.41], [4.658, 0.728, 23.41], [4.611, 5.985, 21.454], [1.031, 5.92, 17.813], [7.322, 3.757, 12.99], [3.901, 6.249, 14.602], [-0.068, 1.869, 14.746], [1.808, 2.253, 14.094], [9.822, 2.644, 16.212], [6.514, 5.96, 18.107], [8.299, 1.972, 12.363], [4.744, 2.75, 16.246], [8.724, 6.223, 14.628], [0.507, 4.255, 15.85], [5.805, 5.032, 13.588], [10.172, 10.026, 15.574], [0.891, 7.408, 15.571], [3.376, 4.104, 18.991], [7.15, 0.39, 18.544], [3.032, 8.411, 18.724], [7.722, 7.854, 13.975], [4.813, 1.279, 15.36], [5.026, 5.957, 15.947], [0.787, 8.014, 12.203], [0.696, 9.359, 17.368]]}, "run_times": ["melt and quench of 2 cells with the learned potential PET-MAD, 64 runs (166 atoms): 2,505 to 5,119 s each on 4 vCPUs (AMD EPYC, Intel Xeon).", "r²SCAN relaxation, 127 runs (166 atoms): 404 to 3,787 s each on 16 vCPUs (AMD EPYC, Intel Xeon).", "HSE06 single point, 4 runs (166 atoms): 652 to 1,815 s each on 16 vCPUs (AMD EPYC, Intel Xeon)."]}